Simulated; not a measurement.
{"formula": "NdCrO4", "space_group": "I4_1/amd", "property": "band gap and magnetic moments under pressure", "method": {"name": "r²SCAN+U (U = 1 eV on Cr), from cells of slightly less and more volume with the shape and atoms relaxed, at 0 K", "program": "our DFT code", "known_error": "In our tests of r²SCAN on nine mostly stiff crystals without moments, the gap's dE/d ln V was on average 1.0 eV from the measured one and its dE/dP 7 meV per GPa, though a soft crystal's error per GPa can be many times that, and those tests say nothing of a magnet's slopes; none of those tests used our PAW files with 4f in the core."}, "notes": ["With 4f held in the core, the band edges are those of the other electrons, and the real crystal may have a 4f level between them.", "The remaining notes are on the crystal's structure and ground state.", "Nd is calculated as trivalent, with its 4f electrons held in the core, so their moment and levels are left out. Its PAW file is pslibrary's, regenerated with an added f projector that was set by agreement with VASP.", "r²SCAN+U can choose the wrong magnetic order, or give one to a crystal that really has none."], "caution": "Some of these results are doubtful; see the notes after them.", "values": {"gap_slope_with_pressure_meV_per_GPa": 0.7, "gap_slope_with_log_volume_eV": -0.08, "least_direct_gap_slope_with_log_volume_eV": -0.08, "log_moment_slope_with_log_volume": 0.19, "hydrostatic_bulk_modulus_GPa": 123}, "structure": {"origin_choice": 2, "cell": {"a": 7.327, "c": 6.408}, "sites": [["Nd", "4a", 0, 0.75, 0.125], ["Cr", "4b", 0, 0.25, 0.375], ["O", "16h", 0, 0.073, 0.2041]], "relaxed_in": "r²SCAN+U (U = 1 eV on Cr)", "starting_structure": "a measured one from the Crystallography Open Database"}, "ground_state": {"method": "r²SCAN+U", "program": "our DFT code", "energy_above_hull_meV_per_atom": 0, "band_gap_eV": 0.46, "magnetic_order_without_4f_moments": "antiferromagnetic"}, "notes_on_the_results": {"notes": ["With 2% less and more volume (steps of 0.02 in ln V), and the shape and atoms relaxed, in the same magnetic order, the pressure changes by +2.61 and −2.32 GPa, which is a bulk modulus of 123 GPa. Each 1% of volume changes a by 0.42% and c by 0.17%.", "The r²SCAN+U gap changes by +2 meV when squeezed and by −1 meV when stretched, so dE/d ln V is −0.08 eV and dE/dP is 0.7 meV per GPa.", "The gap stays direct, so the least direct gap has nearly the same slope.", "The integral of the spin density's size, which is 0.20 μB per atom, changes by −0.39% when squeezed and by +0.38% when stretched, so d ln m/d ln V is 0.19.", "Its elastic constants didn't settle whether the structure is mechanically stable, and these results are for it with its symmetry kept.", "A slope of under 1 eV in the volume is within the method's error, so even its sign is unsure.", "The remaining notes are on the crystal's structure and ground state.", "In our tests on oxides of tetravalent or pentavalent Cr, so narrow a gap in r²SCAN with a U was typically a quarter of HSE06's. So it may be several times too narrow, though the only one that we could set against measurement was too wide."]}, "run_times": {"this_property": ["Our DFT code, r²SCAN+U relaxation in a fixed cell, 5 runs (12 atoms, 6×6×6 k-mesh, spin-polarised): from 17 s (1 step) to 29 s (4 steps) on 16 vCPUs (AMD EPYC), summing to 1.9 min.", "Our DFT code, r²SCAN+U single point with band energies, 3 runs (12 atoms, 6×6×6 k-mesh, bands at 38 k-points, spin-polarised): 13 to 18 s each on 16 vCPUs (AMD EPYC), summing to 48 s.", "Together these used 43 vCPU-minutes."]}}